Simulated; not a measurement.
{"formula": "MnV2Se4S2", "space_group": "R3m", "property": "magnetic moments under pressure", "method": {"name": "r²SCAN+rVV10, from cells of slightly less and more volume with the shape and atoms relaxed, at 0 K", "program": "dft", "known_error": "In our tests of r²SCAN on three strongly magnetic metals, the net moment's fall with pressure was within 12% of the measured one in two of them, but three times too small in YFe₂, and in 29 crystals whose d ln m/d ln V was 1 or more, another meta-GGA found no magnetic order in half, and typically differed by a factor of two in the rest."}, "notes": ["Its molecules, chains or layers are only weakly bound to one another, so the modulus, and any slope per GPa, is rough.", "The remaining notes are on the crystal's structure and ground state.", "Without a U, r²SCAN+rVV10 can turn an insulating sulfide or selenide with moments into a metal, as r²SCAN did GaV₄S₈ in our tests, though most such metals had no gap in HSE06 either.", "r²SCAN+rVV10 can give a metal moments that are too large, or that the real one lacks, and can choose the wrong order."], "caution": "The crystal's structure or ground state is in some doubt; see the notes after the results.", "structure": {"cell": {"a": 3.332, "c": 55.571}, "sites": [["Mn", "3a", 0, 0, 0], ["V", "3a", 0, 0, 0.2239], ["V", "3a", 0, 0, 0.775], ["Se", "3a", 0, 0, 0.08], ["Se", "3a", 0, 0, 0.1369], ["Se", "3a", 0, 0, 0.8621], ["Se", "3a", 0, 0, 0.919], ["S", "3a", 0, 0, 0.3082], ["S", "3a", 0, 0, 0.3585]], "relaxed_in": "r²SCAN+rVV10", "starting_structure": "a calculated one from the Alexandria database"}, "values": {"log_moment_slope_with_log_volume": 0.49, "hydrostatic_bulk_modulus_GPa": 33.9}, "ground_state": {"method": "r²SCAN+rVV10", "program": "dft", "energy_above_hull_meV_per_atom": 134, "magnetic_order": "ferrimagnetic", "kind_of_order_is_decided_in_this_method": false}, "notes_on_the_results": {"notes": ["With 2% less and more volume (steps of 0.02 in ln V), and the shape and atoms relaxed, in the same magnetic order, the pressure changes by +0.76 and −0.60 GPa, which is a bulk modulus of 33.9 GPa. Each 1% of volume changes a by 0.14% and c by 0.71%.", "The integral of the spin density's size, which is 0.79 μB per atom, changes by −1.02% when squeezed and by +0.92% when stretched, so d ln m/d ln V is 0.49. The net moment changes by −0.004 and +0.001 μB per formula unit.", "The remaining notes are on the crystal's structure and ground state.", "The crystal's relaxation began in space group P3m1 with 9 atoms in the primitive cell, and didn't keep that symmetry.", "The magnetic order is undecided, since the lowest states are too close to rank with confidence."]}, "run_times": {"this_property": ["r²SCAN+rVV10 relaxation in a fixed cell, 7 runs (36 atoms, 120 k-points, spin-polarised): from 1.9 min (2 steps) to 5.9 min (4 steps) on 16 vCPUs, summing to 23 min."]}}